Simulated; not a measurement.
{"formula": "Na3MnPu2Se6", "space_group": "C2/m", "property": "relaxed structure and formation energy", "method": {"name": "r²SCAN+rVV10", "program": "dft", "known_error": "On compounds of Pa to Cm in our tests, with or without rVV10, it missed over 50 measured formation enthalpies by 0.07 to 0.08 eV per atom and 147 volumes by 2.2% on average."}, "notes": ["A learned potential took the relaxation's first steps, and DFT finished it. No distortion of lower symmetry was looked for, except any that an order of spins or orbitals brings, so the crystal may be unstable against one.", "The values with spin–orbit coupling rest on a further run, with no atom moved and the spins started along c. All the others leave it out. With Pa to Cm we haven't tested the coupling's effect on the formation energy against measurement, and it can differ much between functionals and between programs.", "The hull is built from a list of measured and predicted phases of these elements, in the same method. Most of those were relaxed by a learned potential and then loosely by DFT, which in a few left the potential's cell as it was.", "In our tests the cohesive energies of 22 transition metals missed by 0.4 eV per atom on average, and a compound carries its elements' errors in proportion.", "In our tests the cohesive energies of Th to Cm missed by up to 1 eV per atom.", "The density takes Pu's mass number as 244.", "A label such as Na1 counts that element's sites, in the structure's order.", "Our list of phases has no other structure of this formula, so none was compared.", "A partly filled 5f shell has several states in r²SCAN, and a calculation can end in one that is up to 0.1 eV per atom above the lowest, with another gap and another ranking of the magnetic orders.", "The moments on plutonium are the spins alone, without the orbital moment, which opposes the spin and is usually as large or larger. The real moments on plutonium, and their order, may be quite different, or they may vanish. With five 5f electrons plutonium's real moment is about 1 μB at most, and with six it is zero, so a larger spin here doesn't mean a larger real moment.", "Plutonium has no stable isotope, so this crystal is radioactive.", "Without a U, r²SCAN+rVV10 can turn an insulating sulfide or selenide with moments into a metal, as r²SCAN did GaV₄S₈ in our tests, though most such metals had no gap in HSE06 either.", "r²SCAN+rVV10 can give a metal moments that are too large, or that the real one lacks, and can choose the wrong order."], "caution": "Some of these results are doubtful; see the notes after them.", "values": {"formation_energy_eV_per_atom": -1.504, "energy_above_hull_meV_per_atom": 10, "cohesive_energy_eV_per_atom": 4.04, "band_gap_eV": 0.0, "states_at_fermi_level_per_eV_per_atom": 0.29, "unenhanced_sommerfeld_coefficient_mJ_per_K2_per_mol_of_atoms": 0.68, "density_g_per_cm3": 6.09, "volume_Å3_per_atom": 24.69, "magnetic_order": "ferromagnetic", "kind_of_order_is_decided_in_this_method": false, "net_moment_μB_per_formula_unit": 14.0, "formation_energy_with_spin_orbit_eV_per_atom": -1.504, "band_gap_with_spin_orbit_eV": 0.0, "states_at_fermi_level_with_spin_orbit_per_eV_per_atom": 0.42, "dimensions_of_bonding": 3, "is_polar": false, "nearest_neighbours_Å": {"Mn–Se": 2.75, "Pu–Se": 2.86, "Na–Se": 2.97}, "neighbours": {"Na1": "6 Se (4 at 2.97 and 2 at 3.03 Å) [NaSe₆ octahedron, angles 83 to 97°]", "Na2": "6 Se (4 at 2.97 and 2 at 3.06 Å) [NaSe₆ octahedron, angles 83 to 95°]", "Mn": "6 Se (4 at 2.75 and 2 at 2.80 Å) [MnSe₆ octahedron]", "Pu": "6 Se (4 at 2.86 and 2 at 2.87 Å) [PuSe₆ octahedron, angles 84 to 94°]", "Se1": "1 Mn at 2.80 Å, 2 Pu at 2.86 Å and 3 Na (2 at 2.97 and 1 at 3.03 Å)", "Se2": "1 Mn at 2.75 Å, 2 Pu at 2.86 and 2.87 Å and 3 Na (2 at 2.97 and 1 at 3.06 Å)"}, "lowest_mixture_of_other_formulas": [{"formula": "NaPuSe2", "space_group": "R-3m", "share_of_atoms": 0.5, "formation_energy_eV_per_atom": -1.763, "structure_is_by_analogy": true}, {"formula": "NaMn2Se3", "space_group": "P-3m1", "share_of_atoms": 0.25, "formation_energy_eV_per_atom": -0.994, "structure_is_by_analogy": true}, {"formula": "Na2PuSe3", "space_group": "C2/m", "share_of_atoms": 0.25, "formation_energy_eV_per_atom": -1.537, "structure_is_from": "Alexandria"}], "energy_above_that_mixture_meV_per_atom": 10}, "structure": {"cell": {"a": 7.049, "b": 12.314, "c": 7.232, "beta": 109.29}, "sites": [["Na", "2a", 0, 0, 0], ["Na", "4g", 0, 0.3323, 0], ["Mn", "2d", 0, 0.5, 0.5], ["Pu", "4h", 0, 0.1663, 0.5], ["Se", "4i", 0.2515, 0, 0.7319], ["Se", "8j", 0.2365, 0.3395, 0.7275]], "relaxed_in": "r²SCAN+rVV10", "before_relaxation": {"source": "a calculated one from the Alexandria database", "space_group": "C2/m", "cell": {"a": 7.074, "b": 12.267, "c": 7.339, "beta": 108.77}, "sites": [["Na", "2a", 0, 0, 0], ["Na", "4g", 0, 0.3321, 0], ["Mn", "2d", 0, 0.5, 0.5], ["Pu", "4h", 0, 0.1665, 0.5], ["Se", "4i", 0.255, 0, 0.7229], ["Se", "8j", 0.2348, 0.3398, 0.7241]]}}, "notes_on_the_results": {"notes": ["The states at the Fermi level are averaged over about 0.1 eV. Its bands overlap so little that this average may be what gives it most of them, so they and the Sommerfeld coefficient are only rough.", "Another state ties with parallel spins, which are shown by convention.", "Through its 6 Se, each Na shares edges with 6 Na, 2 Mn and 4 Pu, and corners with 2 Mn and 4 Pu. Through its 6 Se, Mn shares edges with 6 Na and 6 Pu, and corners with 6 Na. Through its 6 Se, Pu shares edges with 6 Na, 3 Mn and 3 Pu, and corners with 6 Na.", "The formation energy is relative to bcc Na, antiferromagnetic δ-Mn (lower in r²SCAN+rVV10 than its usual form), distorted δ-Pu (not its usual form, antiferromagnetic in r²SCAN+rVV10, unlike the real metal) and trigonal Se.", "The magnetic order is undecided, since the lowest states are too close to rank with confidence.", "Any gap is under 0.05 eV, as the valence and conduction bands touch or nearly do. r²SCAN puts the filled 5f levels of plutonium too high and the empty ones too low, which can close a gap, and then makes its magnetic order unreliable.", "With spin–orbit coupling any gap is at most 0.02 eV."]}, "run_times": {"relaxation_and_ground_state": ["The learned potential PET-OMat, first guess at the structure, which DFT may not use (12 atoms): 8 s on 4 vCPUs (AMD EPYC).", "r²SCAN+rVV10 single point (12 atoms, 36 k-points, spin-polarised): 7.1 min on 4 vCPUs (Intel Xeon).", "r²SCAN+rVV10 single point, 24 runs (spin-polarised): from 25 s (12 atoms, 192 k-points, light settings) to 20 min (24 atoms, 90 k-points, light settings) on 16 vCPUs, summing to 96 min.", "r²SCAN+rVV10 single point (48 atoms, 80 k-points, spin-polarised): 55 min on 32 vCPUs (Intel Xeon).", "r²SCAN+rVV10 relaxation, 2 runs (12 atoms, spin-polarised): 2.8 min (135 k-points, 2 steps) and 5.3 min (4×4×4 k-mesh, 8 steps) on 16 vCPUs (Intel Xeon).", "r²SCAN+rVV10 relaxation, 2 runs (spin-polarised, 6 steps): 17 min (24 atoms, 32 k-points) and 2.7 h (48 atoms, 16 k-points) on 32 vCPUs (Intel Xeon).", "r²SCAN+rVV10 relaxation, with its SCF unconverged, 2 runs (spin-polarised): 1.9 min (24 atoms, 32 k-points) and 28 min (48 atoms, 16 k-points) on 16 vCPUs.", "r²SCAN+rVV10 single point with band energies, 4 runs (12 atoms, 320 k-points, spin-polarised): from 2.7 min (bands at 10 k-points) to 2.9 min (bands at 45 k-points) on 16 vCPUs (Intel Xeon), summing to 11 min.", "r²SCAN+rVV10 single point with density of states (12 atoms, 4×4×4 k-mesh, 8×8×8 k-mesh for the density of states, spin-polarised): 35 s on 16 vCPUs (AMD EPYC).", "r²SCAN+rVV10+SOC single point with density of states (12 atoms, 4×4×4 k-mesh, 8×8×8 k-mesh for the density of states): 7.2 min on 16 vCPUs (Intel Xeon).", "r²SCAN+rVV10+SOC single point with band energies (12 atoms, 4×4×4 k-mesh, bands at 16 k-points): 3.8 min on 16 vCPUs (Intel Xeon).", "Together these used 168 vCPU-hours."]}}